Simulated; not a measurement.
{"property": "binding energies and charge levels of a defect pair", "host": "germanium", "formula": "Ge", "space_group": "Fd-3m", "defect": "Bi on a site of Ge next to an interstitial O", "symbol": "Bi_Ge–O_i", "method": "The defects' values and the gaps are calculated by DFT, and not measured. The main ones are the hybrid HSE06's, with r²SCAN's beside them where those were obtained. The program is the DFT code, a plane-wave PAW code, at 420 eV, with one mean-value k-point in each supercell. In every functional the cell is held at r²SCAN's lattice, and the host's sites and the distances between them are r²SCAN's. At each charge r²SCAN relaxed many starts in the small cell (sites, bonds made or broken, spins and random moves), and the best of those in the main cell. HSE06 then relaxed the best few at the charges that might be stable, with further starts where a carrier might settle on one atom. In the main cell the lowest states' energies add r²SCAN's change from that k-point to a 2×2×2 mesh. Charged cells have Kumagai and Oba's correction (Phys. Rev. B 89, 195205), by our own code, with the static permittivity. Band edges are the perfect crystal's in the same functional, a hybrid's from a coarse mesh plus r²SCAN's change to a fine one, and they aren't shifted to the measured gap. As a check of the size, r²SCAN's lowest structures were relaxed again in the large cell. There is no spin–orbit coupling, dispersion term or vibrational energy. Each run's spin is collinear and fixed. Open shells with no net spin were tried only on dangling bonds in a covalent crystal, or where some moments had turned over by themselves. Holes on separate anions were mostly tried only with parallel spins, so their net spin is undecided.", "known_error": "Against 60 measured levels of pairs, most of them in Si and none a deep one in an oxide, this method's HSE06 missed by 0.09 eV on average and by at most 0.42, so close levels or spins may be in the wrong order, and 14 of the 60 came out metastable or at or beyond a band's edge. Against 18 measured binding energies HSE06 missed by 0.21 eV on average and by at most 0.74, nearly always binding too strongly. Other functionals' values weren't checked against measurements. Levels in wide-gap oxides and nitrides are probably less sure, since they move with the share of exact exchange. The large cell moved about 95% of r²SCAN's levels and bindings by 0.09 eV or less, though it tends to move a layered host's further. Searching 61 defects again, with three times the random moves, found a lower state in HSE06 for 5 of them, by 0.2 to 0.5 eV, and at 7 of 183 stable charges.", "definitions": "The two parts are nearest neighbours of their kinds of site, and an interstitial lies beside its partner or on an atom beside it. A binding energy is the separate parts' energy less the pair's, so it's positive where they attract. At a fixed charge the parts share it in the cheapest way that their counted states allow, which may leave a hole (h⁺) or an electron (e⁻) to the crystal. At a given Fermi level each has its own stable charge, and electrons come and go at that level. A neutral defect is the lowest of its neutral state and its charged ones with their carriers given to the crystal, at the band's edge or self-trapped. Each charge has the lowest sites, shape and spin that were found for it, so a level may join states on unlike sites. Levels are thermodynamic. Stable charges, structures and unlabelled values are HSE06's. A level at or just beyond an edge is of a localised state, and may lie inside the real gap, above all where HSE06's is too narrow. Another functional's values are for the same charges, from its own valence band, and may lie outside its own gap. They're left out where no such state was obtained in it, or its lowest isn't counted. A state isn't counted if a carrier has over 30% of its weight spread on the far half of the atoms, so shallow, hydrogen-like levels are missing, and such a donor or acceptor shows as charged across the gap. Nor is one in which the host breaks down at an extreme charge, by joining its anions with more holes than the parts bring or by further atoms leaving their sites, though most that have a milder charge's shape do count, as do most pairs with v_O at +2. Such states weren't searched in full. A state's energy is its cell's less the perfect cell's, with its electrons exchanged at the valence band's top and no reservoir for its atoms. Its nearest atoms are in Å from its middle. An atom's moment is the spin in its share of the cell, which can be a neighbour's dangling bond's. A small v is a vacancy.", "notes_with_values_in_HSE06_unless_they_name_another_method": ["Some of these results are doubtful; see the notes after them."], "band_gap_eV": {"HSE06": 0.75, "r2SCAN": 0.35}, "binding_energies": {"at_fixed_charge": [{"reaction": "Bi_Ge(+1) + O_i(0) → Bi_Ge–O_i(+1)", "binding_eV": {"HSE06": -0.03, "r2SCAN": -0.03, "r2SCAN_in_the_large_cell": -0.02}}, {"reaction": "Bi_Ge(+1) + O_i(0) + 2 e⁻ → Bi_Ge–O_i(-1)", "binding_eV": {"HSE06": 0.0}}], "by_fermi_level_in_HSE06": [{"fermi_level": "the valence band's top", "reaction": "Bi_Ge(+1) + O_i(0) → Bi_Ge–O_i(+1)", "binding_eV": {"HSE06": -0.03}}, {"fermi_level": "mid-gap", "reaction": "Bi_Ge(+1) + O_i(0) → Bi_Ge–O_i(+1)", "binding_eV": {"HSE06": -0.03}}, {"fermi_level": "the conduction band's bottom", "reaction": "Bi_Ge(+1) + O_i(0) + 2 e⁻ → Bi_Ge–O_i(-1)", "binding_eV": {"HSE06": 0.0}}], "between_neutral_defects_in_HSE06": {"binding_eV": {"HSE06": -0.03}, "with_their_carriers_in_the_crystal": ["Bi_Ge–O_i(+1)", "Bi_Ge(+1)"]}}, "stable_charges_in_HSE06": [1, -1], "charge_transition_levels": [{"transition": "(+1/-1)", "above_valence_band_eV": {"HSE06": 0.73, "r2SCAN": 0.53, "r2SCAN_in_the_large_cell": 0.55}, "below_conduction_band_in_HSE06_eV": 0.02}], "levels_of_metastable_charges_between": [{"transition": "(0/-1)", "above_valence_band_eV": {"HSE06": 0.36, "r2SCAN": 0.19}, "below_conduction_band_in_HSE06_eV": 0.39}], "parts_alone": {"Bi_Ge": {"stable_charges_in_HSE06": [1], "charge_transition_levels": []}, "O_i": {"stable_charges_in_HSE06": [0], "charge_transition_levels": []}}, "states": [{"method": "HSE06, with r²SCAN's change to the finer mesh in its energy", "charge": 1, "stable_for_fermi_levels_eV": [0.0, 0.73], "net_spin_μB": 0, "structure": "One O lies between the sites, with 2 Ge at 1.75 to 1.77 Å. One Bi lies on a 4-fold site of Ge, with 4 Ge at 2.66 to 2.69 Å and 1 O at 3.38 Å. Those two atoms are 3.38 Å apart. Of the host's other atoms, these have drawn apart: Ge–Ge from 2.46 to 3.34 Å.", "energy_eV": {"HSE06": -8669.377}, "of_which_Kumagai_Oba_correction_eV": 0.124, "nearest_atoms": ["O -0.91 -1.36 0.42", "Bi 0.91 1.36 -0.42", "Ge -0.39 -0.04 1.45", "Ge -2.22 -1.86 -0.67", "Ge 2.46 2.88 1.14", "Ge -0.69 2.84 -1.98", "Ge 2.38 -0.28 -1.96", "Ge 1.04 -1.57 2.63", "Ge -0.62 -3.12 -1.99", "Ge -3.53 -3.08 0.97"]}, {"method": "HSE06, with r²SCAN's change to the finer mesh in its energy", "charge": 0, "stable_for_fermi_levels_eV": null, "net_spin_μB": 1, "structure": "One Bi lies 0.33 Å from a 4-fold site of Ge, with 1 O at 2.61 Å and 4 Ge at 2.66 to 3.09 Å. One O lies between the sites, with 2 Ge at 1.79 Å. Those two atoms are 2.61 Å apart. Its largest moments, in μB, are 0.42 on Ge.", "energy_eV": {"HSE06": -8668.274}, "of_which_Kumagai_Oba_correction_eV": 0}, {"method": "HSE06, with r²SCAN's change to the finer mesh in its energy", "charge": -1, "stable_for_fermi_levels_eV": [0.73, 0.75], "net_spin_μB": 0, "structure": "One Ge lies between the sites, with 1 O at 1.83 Å and 4 Ge at 2.44 to 2.95 Å. One Bi lies 0.43 Å from a 4-fold site of Ge, with 1 O at 2.52 Å and 4 Ge at 2.68 to 3.33 Å. One O lies between the sites, with 2 Ge at 1.79 to 1.83 Å and 1 Bi at 2.52 Å. A 4-fold site of Ge is empty, 1.27 Å from the Ge, 2.06 Å from the Bi and 1.32 Å from the O.", "energy_eV": {"HSE06": -8667.916}, "of_which_Kumagai_Oba_correction_eV": 0.014, "nearest_atoms": ["Ge -0.75 1.07 -0.73", "Bi 1.26 -0.70 1.26", "O -0.51 -0.73 -0.53", "Ge -1.67 -1.52 -1.66", "Ge -1.41 1.87 1.48", "Ge 1.47 1.86 -1.40", "Ge 2.98 0.39 3.00", "Ge 2.85 -2.50 -0.02", "Ge -0.02 -2.49 2.86", "Ge -2.77 0.39 -2.76", "Ge 0.00 -2.66 -2.98", "Ge -2.88 3.26 0.08", "Ge 0.08 3.26 -2.87", "Ge -2.99 -2.66 0.01"], "next_state_found": {"method": "HSE06, with r²SCAN's change to the finer mesh in its energy", "higher_by_eV": {"HSE06": 0.06}, "net_spin_μB": 0, "structure": "One Ge lies between the sites, with 3 Ge at 2.43 to 2.46 Å and 1 O at 3.14 Å. One O lies between the sites, with 2 Ge at 1.78 to 1.81 Å. One Bi lies 0.42 Å from a 4-fold site of Ge, with 5 Ge at 2.71 to 3.42 Å. A 4-fold site of Ge is empty, 1.33 Å from the Ge, 3.79 Å from the O and 2.04 Å from the Bi. Of the host's other atoms, these have drawn apart: Ge–Ge from 2.46 to 3.20 Å."}}], "search": {"charges_tried": [-3, -2, -1, 0, 1, 2, 3], "r2SCAN_relaxations_in_the_small_cell": 436, "r2SCAN_relaxations_in_the_main_cell": 30, "HSE06_relaxations": 10}, "host_crystal": {"lattice": "relaxed in r²SCAN", "primitive_cell_Å": ["0.0000 2.8377 -2.8377", "-2.8373 -2.8377 0.0000", "0.0000 2.8377 2.8377"], "atoms_Å": ["Ge -2.1280 0.7094 -2.1283", "Ge -0.7093 2.1283 2.1283"], "static_permittivity_in_r2SCAN_xx_yy_zz": [17.6, 17.6, 17.6], "supercells": {"small": {"atoms": 64, "nearest_image_Å": 11.3}, "main": {"atoms": 216, "nearest_image_Å": 17.0, "matrix": [[3, 6, 3], [3, 0, 3], [3, 0, -3]], "k_point": [0.23, -0.23, -0.25]}, "large": {"atoms": 440, "nearest_image_Å": 23.7}}}, "notes_on_the_results": {"notes_with_values_in_HSE06_unless_they_name_another_method": ["Bi_Ge–O_i(-1) has more of the host's atoms off their sites than at +1, so its further carriers may be held by the rearranged host as much as by the defect."]}, "run_times": ["search of many r²SCAN relaxations, four at a time, in the small cell, 12 runs (64 to 65 atoms): 1,154 to 2,615 s each on 16 vCPUs (AMD EPYC).", "r²SCAN relaxation, in the main cell: 79 s on 32 vCPUs (AMD EPYC).", "r²SCAN relaxation, in the main cell, 30 runs: 7 to 17 s each on one H100.", "HSE06 band edges, in the primitive cell (2 atoms): 10 s on 32 vCPUs (AMD EPYC).", "r²SCAN band edges, in the primitive cell, 2 runs (2 atoms): 6 to 20 s each on 32 vCPUs (AMD EPYC).", "HSE06 relaxation, in the main cell, 11 runs: 16 to 70 s each on one H100.", "r²SCAN single point, in the main cell on 2×2×2 k-points: 239 s on 32 vCPUs (AMD EPYC).", "r²SCAN single point, in the main cell on 2×2×2 k-points, 18 runs: 11 to 20 s each on one H100.", "r²SCAN single point, in the main cell, 7 runs: 5 to 8 s each on one H100.", "r²SCAN relaxation, in the large cell, 3 runs: 14 to 25 s each on one H100."]}